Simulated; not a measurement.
{"formula": "ZrTe2", "space_group": "C2/m", "property": "plasma frequency and Fermi velocity", "method": {"name": "r²SCAN+rVV10", "program": "The DFT code and BoltzTraP2 26.3.1", "known_error": "In our tests on 28 metals, its plasma frequencies missed the measured ones by 13% in the median and were mostly too high, most of all in the magnets Fe and FeSn, at 1.7 and 2.6 times the measured."}, "notes": ["BoltzTraP2 interpolated the bands from 357 irreducible k-points. The sums over the Fermi surface are at 300 K, without spin–orbit coupling. The plasma frequency is Drude's, unscreened. All electrons are taken to have one mean free path λ, which isn't calculated. Correlations that make electrons heavier are left out."], "structure": {"cell": {"a": 11.3, "b": 3.903, "c": 8.472, "beta": 121.06}, "sites": [["Zr", "4i", 0.1516, 0, 0.1965], ["Te", "4i", 0.1547, 0, 0.5517], ["Te", "4i", 0.4099, 0, 0.1095]], "relaxed_in": "r²SCAN+rVV10", "starting_structure": "a calculated one from the Alexandria database"}, "values": {"plasma_frequency_eV": 2.68, "rms_fermi_velocity_1e5_m_per_s": 5.12, "resistivity_times_mean_free_path_1e-16_ohm_m2": 36.8, "lowest_plasma_frequency_eV": 1.46, "highest_plasma_frequency_eV": 3.19, "resistivity_times_mean_free_path_along_best_axis_1e-16_ohm_m2": 25.6, "resistivity_times_mean_free_path_along_worst_axis_1e-16_ohm_m2": 139}, "ground_state": {"method": "r²SCAN+rVV10", "program": "dft", "energy_above_hull_meV_per_atom": 75, "magnetic_order": "none"}, "notes_on_the_results": {"notes": ["The plasma frequency is 3.19 eV at 7° from a, 3.03 along b and 1.46 at 7° from the normal to the ab plane, with a root mean square of 2.68. On their own k-mesh, these sums have 0.28 states per eV and atom at the Fermi level.", "The resistivity times λ is 25.6 × 10⁻¹⁶ Ω m² along b, 28.4 at 5° from a and 139 at 5° from the normal to the ab plane, with a harmonic mean of 36.8.", "The remaining notes are on the crystal's structure and ground state.", "The crystal lies 75 meV per atom above another structure of this formula, one from the Materials Project in space group P-3m1."]}, "run_times": {"this_property": ["r²SCAN+rVV10 single point with band energies, 3 runs (6 atoms, 288 k-points): from 9 s (bands at 137 k-points) to 16 s (bands at 320 k-points) on 16 vCPUs (AMD EPYC), summing to 36 s.", "BoltzTraP2, band interpolation and Boltzmann transport, 2 runs (6 atoms, 2 bands): 2 s (137 irreducible k-points) and 3 s (357 irreducible k-points) on 4 vCPUs (AMD EPYC).", "Together these used 9.9 vCPU-minutes."]}}